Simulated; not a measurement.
{"formula": "SrRuIrGa2", "space_group": "I-4m2", "property": "Mössbauer parameters", "of": {"nucleus": "99Ru"}, "method": {"name": "r²SCAN", "program": "dft", "known_error": "In our tests its isomer shifts missed 11 measured ones by 0.06 mm/s on average, of a range of 1.9."}, "notes": ["The parameters are for atoms at rest. Velocities are for the γ ray of 89.4 keV. The coupling is eQVzz, for the excited level's tabulated quadrupole moment Q of +231 mb (Stone, IAEA, INDC(NDS)-0833, 2021).", "The isomer shift is against Ru metal, from the density at the nucleus by a straight line that is fitted to the measured shifts of 11 sites. Four of those are complex ions, which we calculated in salts of our own choice. We haven't compared this nucleus's calculated couplings with measured ones.", "Spin–orbit coupling is left out, which can move the gradients at and beside Ir. In our tests it moved some heavy elements' by next to nothing, and Bi's in Bi₂Se₃ by over half."], "structure": {"cell": {"a": 4.292, "c": 10.423}, "sites": [["Sr", "2a", 0, 0, 0], ["Ru", "2c", 0, 0.5, 0.25], ["Ir", "2d", 0, 0.5, 0.75], ["Ga", "4e", 0, 0, 0.3675]], "relaxed_in": "r²SCAN", "starting_structure": "a calculated one from the Alexandria database"}, "values": {"sites": {"Ru": {"isomer_shift_mm_per_s": -0.46, "quadrupole_coupling_mm_per_s": 0.32, "Vzz_1e21_V_per_m2": 4.08, "asymmetry": 0, "Vzz_axis": "along c"}}}, "ground_state": {"method": "r²SCAN", "program": "dft", "energy_above_hull_meV_per_atom": 64, "magnetic_order": "none"}, "notes_on_the_results": {"notes": ["By Löwdin's projections, Ru's d orbitals hold 7.50 electrons, and dxy + dx²−y² − (dxz + dyz)/2 − dz² is −0.25, with z along the axis of Vzz. These counts move charge from anions to cations, so they compare only between sites with like neighbours, and to about 0.03 electron. A positive imbalance makes Vzz more positive, but uneven p orbitals, which aren't counted, often outweigh it."]}, "run_times": {"this_property": ["r²SCAN single point with electric field gradients, 2 runs (5 atoms): 31 s (1,944 k-points) and 58 s (4,096 k-points) on 4 vCPUs (Intel Xeon).", "r²SCAN single point (5 atoms, 972 k-points): 31 s on 4 vCPUs (Intel Xeon).", "Together these used 8.0 vCPU-minutes."]}}